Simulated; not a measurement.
{"formula": "In2Se3", "space_group": "C2/m", "property": "Bader charges", "method": {"name": "r²SCAN+rVV10, with Bader's analysis of the density", "program": "our DFT code", "known_error": "In our tests on over 100 crystals, our DFT code's and VASP's mean charges of an element differed by 0.01 e in the median, and by about 0.3 e at most, in perchlorates, where our DFT code's match a calculation with all the electrons."}, "notes": ["A Bader charge is not an oxidation state: in a salt it's usually smaller, and in an alloy it also counts how the atoms share the space.", "Our own script averages the atoms' charges, and gives any maximum of the density on a bond between two like atoms of a non-metal or metalloid to those atoms."], "caution": "The crystal's structure or ground state is in some doubt; see the notes after the results.", "values": {"mean_charges_e": {"In": 1.23, "Se": -0.82}, "mean_basin_volumes_Å3": {"In": 16.8, "Se": 32.2}}, "structure": {"cell": {"a": 6.817, "b": 11.848, "c": 6.868, "beta": 110.1}, "sites": [["In", "2a", 0, 0, 0], ["In", "2d", 0, 0.5, 0.5], ["In", "4g", 0, 0.347, 0], ["Se", "4i", 0.2486, 0, 0.7366], ["Se", "8j", 0.2447, 0.3376, 0.7663]], "relaxed_in": "r²SCAN+rVV10", "starting_structure": "a calculated one from the Alexandria database"}, "ground_state": {"method": "r²SCAN+rVV10", "program": "our DFT code", "energy_above_hull_meV_per_atom": 22, "magnetic_order": "none"}, "notes_on_the_results": {"notes": ["The remaining notes are on the crystal's structure and ground state.", "The crystal lies 22 meV per atom above another structure of this formula, one built by analogy with a form of In₂S₃, in space group I4_1/amd.", "Another structure of this formula, a measured one (COD 2106380) in space group P6_1, lies 17 meV per atom below the crystal.", "At its size, the gap in r²SCAN+rVV10 is typically 20 to 40% too narrow, by our tests, and can be under half the real one."]}, "run_times": {"this_property": ["Our DFT code, r²SCAN+rVV10 single point with Bader charges (10 atoms, 180 k-points): 17 s on 16 vCPUs (Intel Xeon)."]}}